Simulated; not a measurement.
{"formula": "Ca5Au2Sb5", "space_group": "C2/m", "property": "Bader charges", "method": {"name": "r²SCAN+rVV10, with Bader's analysis of the density", "program": "our DFT code", "known_error": "In our tests on over 100 crystals, our DFT code's and VASP's mean charges of an element differed by 0.01 e in the median, and by about 0.3 e at most, in perchlorates, where our DFT code's match a calculation with all the electrons."}, "notes": ["Sites are numbered by element in the order of the structure's list, and are given only where an element's atoms differ by 0.05 e or more.", "A Bader charge is not an oxidation state: in a salt it's usually smaller, and in an alloy it also counts how the atoms share the space.", "Our own script averages the atoms' charges, and gives any maximum of the density on a bond between two like atoms of a non-metal or metalloid to those atoms.", "Electrons between the atoms, as in an electride, count as an atom's unless the density has a maximum there.", "The values leave out spin–orbit coupling."], "structure": {"cell": {"a": 16.183, "b": 4.492, "c": 11.906, "beta": 130.56}, "sites": [["Ca", "2a", 0, 0, 0], ["Ca", "4i", 0.1039, 0, 0.4081], ["Ca", "4i", 0.191, 0, 0.817], ["Au", "4i", 0.3629, 0, 0.7543], ["Sb", "2d", 0, 0.5, 0.5], ["Sb", "4i", 0.2569, 0, 0.3245], ["Sb", "4i", 0.4281, 0, 0.1339]], "relaxed_in": "r²SCAN+rVV10", "starting_structure": "a calculated one from the Alexandria database"}, "values": {"mean_charges_e": {"Ca": 1.42, "Au": -0.97, "Sb": -1.03}, "charges_of_unlike_sites_e": {"Sb1": -0.87, "Sb2": -0.84, "Sb3": -1.3}, "mean_basin_volumes_Å3": {"Ca": 15.0, "Au": 28.3, "Sb": 39.5}}, "ground_state": {"method": "r²SCAN+rVV10", "program": "our DFT code", "energy_above_hull_meV_per_atom": 53, "magnetic_order": "none"}, "run_times": {"this_property": ["Our DFT code, r²SCAN+rVV10 single point with Bader charges (12 atoms, 288 k-points): 23 s on 16 vCPUs (AMD EPYC)."]}}